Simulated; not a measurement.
{"formula": "SrLa3P4", "space_group": "P2/c", "property": "plasma frequency and Fermi velocity", "method": {"name": "r²SCAN+rVV10", "program": "The DFT code and BoltzTraP2 26.3.1", "known_error": "In our tests on 28 metals, its plasma frequencies missed the measured ones by 13% in the median and were mostly too high, most of all in the magnets Fe and FeSn, at 1.7 and 2.6 times the measured."}, "notes": ["BoltzTraP2 interpolated the bands from 389 irreducible k-points. The sums over the Fermi surface are at 300 K, without spin–orbit coupling. The plasma frequency is Drude's, unscreened. All electrons are taken to have one mean free path λ, which isn't calculated. Correlations that make electrons heavier are left out."], "values": {"plasma_frequency_eV": 2.53, "rms_fermi_velocity_1e5_m_per_s": 2.88, "resistivity_times_mean_free_path_1e-16_ohm_m2": 23.5, "lowest_plasma_frequency_eV": 2.38, "highest_plasma_frequency_eV": 2.65, "resistivity_times_mean_free_path_along_best_axis_1e-16_ohm_m2": 22.0, "resistivity_times_mean_free_path_along_worst_axis_1e-16_ohm_m2": 24.8}, "structure": {"cell": {"a": 7.441, "b": 8.594, "c": 7.445, "beta": 109.59}, "sites": [["Sr", "2e", 0, 0.1244, 0.25], ["La", "2e", 0, 0.6264, 0.25], ["La", "2f", 0.5, 0.3741, 0.25], ["La", "2f", 0.5, 0.8763, 0.25], ["P", "4g", 0.2513, 0.3806, 0.5064], ["P", "4g", 0.2613, 0.1307, 0.9973]], "relaxed_in": "r²SCAN+rVV10", "starting_structure": "a calculated one from the Alexandria database"}, "ground_state": {"method": "r²SCAN+rVV10", "program": "dft", "energy_above_hull_meV_per_atom": 94, "magnetic_order": "none"}, "notes_on_the_results": {"notes": ["The plasma frequency is 2.65 eV at 2° from [101], 2.55 along b and 2.38 at 2° from [10−1], with a root mean square of 2.53. On their own k-mesh, these sums have 0.83 states per eV and atom at the Fermi level.", "The resistivity times λ is 22.0 × 10⁻¹⁶ Ω m² at 3° from [101], 23.9 along b and 24.8 at 3° from [10−1], with a harmonic mean of 23.5."]}, "run_times": {"this_property": ["r²SCAN+rVV10 single point with band energies, 5 runs (16 atoms, 120 k-points): from 15 s (bands at 62 k-points) to 48 s (bands at 320 k-points) on 16 vCPUs (AMD EPYC), summing to 2.5 min.", "BoltzTraP2, band interpolation and Boltzmann transport, 3 runs (16 atoms, 9 bands): from 3 s (62 irreducible k-points) to 3 s (389 irreducible k-points) on 4 vCPUs (Intel Xeon), summing to 9 s.", "Together these used 40 vCPU-minutes."]}}